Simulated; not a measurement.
{"formula": "BiOCl", "space_group": "P4/nmm", "property": "point defect", "of": {"defect": "interstitial Cl"}, "method": {"name": "r²SCAN+rVV10 supercell at one k-point, searched from several starting structures in PBEsol, corrected for its size, and set against HSE06's band edges", "program": "VASP 6.6.1, with our DFT code for the band edges and the permittivity, and pydefect 0.10.1 for the correction"}, "notes": ["Charges from +5 to −1 were calculated, in a supercell of 48 atoms whose images lie 10.7 Å apart. There, at one mean-value k-point, away from Γ, VASP relaxed 33 defect structures with PBEsol, and then, with r²SCAN+rVV10, the best at each charge that the defect held. A relaxation stops, often at its first step in the second functional, once it is predicted to gain under 4 meV more in the first or 8 meV in the second, and that gain is counted. One that runs out of steps may have up to 50 meV left. The size correction (after Kumagai and Oba) uses a static permittivity of 12 to 59 by axis.", "The remaining notes are on the crystal's structure and ground state.", "Without spin–orbit coupling, a wide gap in r²SCAN+rVV10 of an oxide of Bi is typically within about 10% of the measured edge of absorption.", "With spin–orbit coupling a gap in r²SCAN+rVV10 is usually too narrow, so it needn't be nearer the real one than the gap without."], "caution": "Some of these results are doubtful; see the notes after them.", "values": {"host_band_gap_eV": 3.58, "stable_charges": null, "transition_levels": [{"charges": "+3/+2", "above_valence_band_eV": null, "below_conduction_band_eV": null}, {"charges": "+2/+1", "above_valence_band_eV": null, "below_conduction_band_eV": null}, {"charges": "+1/-1", "above_valence_band_eV": 1.88, "below_conduction_band_eV": 1.7}], "formation_energy_with_fermi_level_at_valence_band_top_eV": {"+3": null, "+2": null, "+1": 1.86, "0": 4.01, "-1": 5.63}, "formation_energy_with_fermi_level_in_mid_gap_eV": 3.65, "growth_for_these_energies": {"favours_the_defect": "most", "chemical_potentials_from_elements_at_0_K_eV": {"Cl": -1.2}, "in_equilibrium_with": ["Cl₂ gas at 1000 K and 1 bar"]}, "opposite_growth": {"chemical_potentials_from_elements_at_0_K_eV": {"Cl": -2.21}, "in_equilibrium_with": ["elemental Bi", "solid Bi₂₄O₃₁Cl₁₀ from the Materials Project"], "adds_to_formation_energy_eV": 1.01}, "unpaired_electrons": {"+3": 0, "+2": 1, "+1": 0, "-1": 0}, "capture_of_a_carrier": {"charge_before": 0, "captures": "electron", "zero_phonon_line_eV": 1.96, "relaxation_energy_eV": 1.09, "mean_phonon_energy_meV": 32, "huang_rhys_factor": 33.9, "classical_barrier_to_nonradiative_capture_eV": 0.17, "emission_peak_if_radiative_eV": 0.87, "emission_width_at_300_K_eV": 0.59}}, "structure": {"origin_choice": 2, "cell": {"a": 3.887, "c": 7.377}, "sites": [["Bi", "2c", 0.25, 0.25, 0.17], ["O", "2a", 0.75, 0.25, 0], ["Cl", "2c", 0.25, 0.25, 0.6492]], "relaxed_in": "r²SCAN+rVV10", "starting_structure": "a measured one from the Crystallography Open Database"}, "ground_state": {"method": "r²SCAN+rVV10", "program": "our DFT code", "energy_above_hull_meV_per_atom": 0, "magnetic_order": "none"}, "notes_on_the_results": {"notes": ["Aligned by the mean electrostatic potential, HSE06's valence-band top lies 0.43 eV below r²SCAN+rVV10's, and its conduction-band bottom 0.18 eV above r²SCAN+rVV10's, whose gap is 2.96 eV with the supercell's settings. These values leave out spin–orbit coupling, which narrows the ground state's gap by 0.33 eV. Unless it is said below, a deep level stays put while those edges move, so its depth changes by that edge's shift.", "The level (+1/−1) takes more than one electron at once (negative U), and there the charge 0 lies 0.27 eV higher. It isn't clear whether one of its orbitals shifts with a band edge from r²SCAN to HSE06, which leaves its level (+2/+1) unsettled.", "At a charge of −1, it has 4 Cl at 2.79 Å and 4 Bi at 3.00 to 3.07 Å. At a charge of +1, it has 2 Cl at 2.18 Å. At a charge of +2, with one unpaired electron, it has 2 Cl at 2.17 Å. At a charge of +5, it has 2 O at 1.55 Å, and one Bi atom has moved 1.3 Å away from it.", "From its element at 0 K, whatever else that would form, it costs 1.20 eV less.", "At a charge of 0 the defect can capture an electron from the conduction-band bottom, which frees 1.96 eV. The atoms then move, by 6.2 amu^½ Å in mass-weighted distance, and give 1.09 eV to phonons, so the emission peaks at 0.87 eV. Of that relaxation, 0.30 eV is the correction for the cell's size, mostly for the ions' polarisation beyond it. The motion and its forces are only those within the cell. By the forces that set off that motion, the phonons' mean energy is 32 meV, and so the Huang–Rhys factor is 34. That makes the band 0.44 eV wide at half its height in the cold, and 0.59 eV at 300 K. The two states' parabolas cross 0.17 eV up, which is the classical barrier to capture without light. Any error in HSE06's gap passes into these energies. This capture is at the level (0/−1), 1.62 eV above the valence-band top and 1.96 eV below the conduction-band bottom. That isn't among the levels above, since the state at a charge of 0 misses being stable by 0.27 eV where it comes nearest. In that state, with one unpaired electron and 92% of the atoms' spin on three Cl, it has 4 Cl at 2.54 to 2.83 Å and 2 Bi at 2.83 Å. Stiff modes rule the phonons' mean energy, so the Huang–Rhys factor is a lower bound. In our tests in GaN, this method's emission peaks were 0.15 to 0.9 eV too low.", "At a charge of +5 the correction for the cell's size is 2.5 eV. It takes the charge as a point, and hasn't been tested here at so high a charge, so what rests on that state is less sure than usual. The search stops at a charge of +5, though the defect has more electrons to lose. So a level may be missing, and the formation energy too high where the Fermi level is low.", "The energy at a charge of +5 turns on whether one of its orbitals shifts with a band edge from r²SCAN to HSE06, so neither that nor its levels are settled. The closed shell at a charge of +3 came out unstable beside a stable open one, from whose structure it wasn't started. So a lower form or spin of it may have been missed, and its energy and levels aren't settled. Whether a charge more positive than +3 is stable isn't known, since that turns on an energy that this method can't give.", "These numbers aren't settled, and are only for information. The charges that came out stable are +5, +2, +1 and −1. With the Fermi level at the valence-band top, the formation energy came out at 1.30 eV at a charge of +5, 1.42 eV at +4, 1.88 eV at +3 and 1.55 eV at +2. Counted from the valence-band top, the runs put the level (+5/+2) at 0.08 eV and the level (+2/+1) at 0.32 eV.", "Cl₂ and O₂ are taken as no richer than at 1000 K and 1 bar, and all else is at 0 K. The supercell's shape and volume were held, and the strain around this Cl reaches its images, so the formation energies may be too high or too low.", "Its structure at a charge of +3 isn't described here, and may differ by bonds that are broken or made. Each charge's spin was chosen at a k-point that splits degenerate levels, and in PBEsol unless another came close there, so a higher one may be the true one. Only its likeliest places were calculated, so a lower one may have been missed. Only the nearest neighbours are listed, so longer bonds may be left out. In such a compound of Bi, HSE06's gap may be too wide as well as too narrow, and the levels' depths err with it. The edges' error also passes into the formation energies of charged states, and of those with a shallow or localised carrier."], "on_the_method": {"known_error": "This sort of defect wasn't checked systematically, but donors' levels deeper than 0.1 eV were 0.4 eV from measured ones on average, and anion vacancies' 0.6 eV; formation energies were 0.5 eV off for Schottky and Frenkel pairs, nearly all in halides, and a like calculation of neutral oxygen vacancies was 0.8 eV off."}}, "run_times": {"this_property": ["Our DFT code, r²SCAN single point, 2 runs (6 atoms): 3 s (72 k-points) and 6 s (384 k-points) on 4 vCPUs (AMD EPYC).", "Our DFT code, r²SCAN single point with band energies, 4 runs (6 atoms, 72 k-points): from 4 s (bands at 10 k-points) to 7 s (bands at 51 k-points) on 4 vCPUs (AMD EPYC), summing to 22 s.", "Our DFT code, HSE06 single point with band energies (6 atoms, 75 k-points, bands at 4 k-points): 16 s on 16 vCPUs (AMD EPYC).", "Our DFT code, r²SCAN single point with band energies (6 atoms, 216 k-points, bands at 4 k-points): 6 s on 4 vCPUs (AMD EPYC).", "Our DFT code, r²SCAN DFPT Γ-point phonons, permittivity and Born charges with their ground state (6 atoms, 72 k-points, further k-points of its own for the field's response): 26 s on 4 vCPUs (AMD EPYC).", "Our DFT code, r²SCAN DFPT Γ-point phonons with their ground state (6 atoms, 300 k-points): 18 s on 16 vCPUs (AMD EPYC).", "pydefect, finite-size charge corrections, 40 runs: 1 to 4 s each on 4 vCPUs (AMD EPYC), summing to 98 s.", "Its runs, timed or not, include those on the perfect crystal, and any on an element, but not those behind its hull of competing phases."]}}